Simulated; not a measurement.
{"formula": "Y2MgCo2", "space_group": "C2/c", "property": "magnetic ground state among collinear orders", "method": {"name": "r²SCAN", "program": "dft", "known_error": "On metals of V to Ni other than oxides and halides in our tests, it told rightly whether a magnet has a net moment or is an antiferromagnet in 82 of 96, made strong magnets' net moments 14% too large on average, and gave moments to 13 of 22 that have no magnetic order. Its competing phases and elements may have used any of our builds. Put on one zero, their energies agreed within 0.13 meV per atom in nine of ten, but about one magnetic run in fifty ended in another state."}, "notes": ["The moments are spins alone, and a site's is that within a sphere whose radius is about 0.4 of its atom's shortest bond.", "r²SCAN puts the magnetic metals Cr, Fe and Co too low in energy beside many of their compounds, so one that has been made can seem unstable, most of all where that element is among its competing phases.", "Plain r²SCAN's moments in the antiferromagnetic metals that we tested were about right where the measured ones are large, but 1 to 2 μB too high where those are about 2 μB or less. Plain r²SCAN also gives moments, small or large, to many metals that have no magnetic order."], "caution": "Some of these results are doubtful; see the notes after them.", "values": {"magnetic_order": "antiferromagnetic", "kind_of_order_is_decided_in_this_method": true, "net_moment_μB_per_formula_unit": 0.0, "site_moments_μB": {"Y": [0.11, -0.11], "Co": [1.39, -1.39]}, "list_of_orders": [{"order": "the ground state's order (spins opposed in none of the Co–Co pairs at 2.19 Å, none at 3.52 Å and all at 4.21 Å)", "energy_meV_per_magnetic_atom": -38}, {"order": "spins opposed in none of the Co–Co pairs at 2.19 Å, all at 3.52 Å and 2/3 at 4.21 Å", "energy_meV_per_magnetic_atom": -24}, {"order": "spins opposed in none of the Co–Co pairs at 2.19 Å, all at 3.52 Å and 1/3 at 4.21 Å", "energy_meV_per_magnetic_atom": -8.1}, {"order": "parallel spins", "energy_meV_per_magnetic_atom": 0}, {"order": "spins opposed in all of the Co–Co pairs at 2.19 Å, all at 3.52 Å and 1/3 at 4.21 Å (0.7 μB on Co)", "energy_meV_per_magnetic_atom": 84}]}, "structure": {"cell": {"a": 10.118, "b": 5.549, "c": 7.579, "beta": 104.2}, "sites": [["Y", "8f", 0.149, 0.1422, 0.1468], ["Mg", "4e", 0, 0.6212, 0.25], ["Co", "8f", 0.1553, 0.3405, 0.5071]], "relaxed_in": "r²SCAN", "starting_structure": "a calculated one from the Alexandria database"}, "ground_state": {"method": "r²SCAN", "program": "dft", "energy_above_hull_meV_per_atom": 82}, "notes_on_the_results": {"notes": ["By their coarse meshes of k-points, the list's energies can be several meV off.", "Another structure of this formula, one built by analogy with a form of Y₂Co₂Cd, in space group Cmmm, lies 78 meV per atom below the crystal.", "Spins are parallel out to 3.59 Å, and opposed in all of the Co–Co pairs at 4.18 Å and in all at 4.37 Å. The spins form alternating (001) layers, 3.7 Å apart.", "This is the lowest state found from 11 collinear starts. The list's distances and energies, per Co, are from rougher runs with fewer k-points, on the structure relaxed from parallel spins. With the two compared states relaxed and with the full k-points, this state lies 54 meV per Co below parallel spins. The list leaves out further states, from +45 up."]}}